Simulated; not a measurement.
{"formula": "CsClO4", "space_group": "Pnma", "property": "lattice thermal conductivity", "of": {"temperature_K": 600}, "method": {"name": "the phonons' Boltzmann equation with three-phonon, four-phonon and isotope scattering, and wave-like tunnelling between branches, on forces from r²SCAN", "program": "The DFT code, phono3py 4.13 and FourPhonon 1.3, with our own scripts for the force constants", "known_error": "In our tests near 300 K, some in PBEsol, crystals that were too anharmonic for this method or had imaginary modes came out at 0.3 to 4 times the measured value."}, "notes": ["The crystal is taken as perfectly ordered, and any mixing of its elements on one kind of site, as in a solid solution, would usually lower the conductivity, and greatly if their masses differ widely.", "An element's sites are numbered in the order in which the structure lists them.", "Wavevectors q are in the reciprocal axes of the conventional cell.", "The remaining notes are on the crystal's structure and ground state.", "The gap in r²SCAN is typically 20 to 30% too narrow, by our tests."], "caution": "Some of these results are doubtful; see the notes after them.", "structure": {"cell": {"a": 9.943, "b": 5.951, "c": 7.856}, "sites": [["Cs", "4c", 0.187, 0.25, 0.1621], ["Cl", "4c", 0.0603, 0.25, 0.6962], ["O", "4c", 0.1644, 0.25, 0.5674], ["O", "4c", 0.4288, 0.25, 0.8815], ["O", "8d", 0.0752, 0.0515, 0.8026]], "relaxed_in": "r²SCAN", "starting_structure": "a calculated one from the Materials Project"}, "values": {"conductivity_W_per_m_K": null}, "ground_state": {"method": "r²SCAN", "program": "dft", "energy_above_hull_meV_per_atom": 16, "magnetic_order": "none"}, "notes_on_the_results": {"notes": ["The conductivity isn't settled, since at 600 K the calculated widths of its phonons are on average 71.2% of their frequencies, counting none as over 100%, and we trust this perturbation theory only up to 8%. Without four-phonon scattering, whose calculated rates are unsure once they are so high, the mean width would be 14.1%. The fitted force constants give no imaginary phonon.", "The solution itself came to 3.04 W/(m K), as a mean over directions. That and the figures below may be far off, and count as no values. In our tests, crystals that were too anharmonic mostly came out at 0.4 to 0.9 times their measured conductivities, but CuI at 4 times. The force constants were fitted to the forces in 58 randomly displaced supercells, with Born charges found by perturbation theory with r²SCAN.", "By direction, the solution came to 3.52 W/(m K) along a, 2.67 along b and 2.94 along c.", "The heat capacity is 1.86 MJ/(m³ K). In displacements as large as classical thermal motion's, the cubic forces are 20% of the harmonic ones. The strongest bonds set that figure, which says little of a loosely held atom. Over all the modes, most of which carry little heat, the phonons' widths are on average 71.2% of their frequencies, and would be 14.1% without four-phonon scattering. Four-phonon collisions make 94% of the scattering of those that carry the heat.", "Half of the heat is carried by phonons below 47 cm⁻¹, and nine tenths below 625, in a spectrum that reaches 1184 and whose widest gap runs from 626 to 948. Half is carried by free paths of over 0.04 nm, in modes that hold 6.6% of the heat capacity. Half is carried by phonons that are faster than 0.97 km/s, and half by those that live longer than 0.07 ps. These medians follow whichever modes still carry the heat, so more scattering can raise them.", "By frequency, in steps of 200 cm⁻¹ from zero, the shares of the heat are 65, 0, 5, 21, 0 and 10%. By branch, counted from the lowest at each wavevector, the first 6 carry 19, 14, 8, 3, 1 and 1%, and the other 66 together 54%.", "These are the 8 modes with the largest shares of the heat on this mesh of 315 wavevectors, each with its number of equivalent wavevectors, its frequency, speed and lifetime, and their joint share: branch 3 at q = (1/5, 0, 0), ×2, 18 cm⁻¹, 2.6 km/s, 0.18 ps, 4.3%; branch 2 at q = (1/5, 0, 0), ×2, 10 cm⁻¹, 1.5 km/s, 0.23 ps, 1.9%; branch 1 at q = (0, 0, 1/7), ×2, 7 cm⁻¹, 1.0 km/s, 0.56 ps, 1.8%; branch 2 at q = (0, 0, 1/7), ×2, 8 cm⁻¹, 1.2 km/s, 0.35 ps, 1.6%; branch 1 at q = (1/5, 0, 0), ×2, 7 cm⁻¹, 1.1 km/s, 0.27 ps, 1.1%; branch 1 at q = (0, 1/9, 0), ×2, 6 cm⁻¹, 0.98 km/s, 0.34 ps, 1.0%; branch 1 at q = (0, 1/9, 1/7), ×4, 12 cm⁻¹, 1.4 km/s, 0.10 ps, 1.0%; branch 1 at q = (2/5, 2/9, 1/7), ×8, 19 cm⁻¹, 1.0 km/s, 0.12 ps, 1.0%. The modes nearest Γ also stand for the longer waves that the mesh misses, so their shares, and those of the lowest frequencies, depend on the mesh. The four-phonon rates are sampled at random, so the lifetime and share of a mode that is scattered mostly that way can be far off.", "It would be 4% higher without four-phonon scattering, the same with one isotope of each element, and the same by relaxation times, which treat every collision as resisting the flow. Tunnelling between modes gives 100% of it, or 3.0 W/(m K), which is left out of the shares of the heat above. In grains of 100 nm, whose walls scatter every phonon, it is 3.04 W/(m K), or 100% as much. That includes 3.0 W/(m K) of tunnelling, which was calculated again with the walls' scattering added to the modes' widths. Of the heat in those grains, tunnelling aside, half is carried below 47 cm⁻¹ and nine tenths below 625, and the lowest three branches carry 41%. With tunnelling, the conductivity within such a grain is 3.52 W/(m K) along a, 2.67 along b and 2.94 along c. Tunnelling isn't calculated again for the mean values without four-phonon scattering and with one isotope of each element, but is held at 3.0 W/(m K).", "By the fitted force constants, the lowest optical mode at Γ is 22 cm⁻¹, with 58% of its kinetic energy on O (32% on O2 and 22% on O1), 23% on Cs and 19% on Cl; and the lowest mode of the waves that double the cell, at q = (0, 0, 1/2), is 18 cm⁻¹, moving the atoms mostly along b, with 55% of its kinetic energy on Cs, 31% on O (13% on O3 and 12% on O2) and 14% on Cl. Under 40 cm⁻¹ the fit can be off by tens of cm⁻¹, and can hide a weak instability. A mode can be low because its atoms are heavy, so these shares needn't show which atom is held most loosely.", "At 600 K its phonons are strongly damped. Heat then also shifts their frequencies, which is left out, and can change the value by a third or more. The widths and the four-phonon share may be too high, and the conductivity too low, since the crystal has stiff bonds, with phonons up to 1184 cm⁻¹, and where such bonds swing, as in a molecular ion, this method can overstate four-phonon scattering.", "A separate calculation of its harmonic spectrum, by frozen waves, found no imaginary mode at its own wavevectors."]}, "run_times": {"this_property": ["Drawing of randomly displaced supercells: 2 s on 4 vCPUs (Intel Xeon).", "r²SCAN single point, 58 runs: from 9 s (72 atoms, 4 k-points) to 31 s (120 atoms, 4 k-points) on 16 vCPUs (AMD EPYC), summing to 14 min.", "r²SCAN single point, 4 runs (72 atoms, 2 k-points): 17 to 20 s each on 4 vCPUs (AMD EPYC), summing to 75 s.", "r²SCAN DFPT permittivity and Born charges with their ground state (24 atoms, 24 k-points, further k-points of its own for the field's response): 19 s on 16 vCPUs (AMD EPYC).", "phono3py and FourPhonon, phonon Boltzmann transport with three-phonon scattering and randomly sampled four-phonon processes, after a fit of force constants to given forces (24 atoms, 315 three-phonon q-points): 4.5 min on 16 vCPUs (Intel Xeon).", "Together these used 5.1 vCPU-hours."]}}